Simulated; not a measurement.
{"formula": "Sc5CuIn4", "space_group": "P4/mmm", "property": "Bader charges", "method": {"name": "r²SCAN, with Bader's analysis of the density", "program": "our DFT code", "known_error": "In our tests on over 100 crystals, our DFT code's and VASP's mean charges of an element differed by 0.01 e in the median, and by about 0.3 e at most, in perchlorates, where our DFT code's match a calculation with all the electrons."}, "notes": ["Sites are numbered by element in the order of the structure's list, and are given only where an element's atoms differ by 0.05 e or more.", "A Bader charge is not an oxidation state: in a salt it's usually smaller, and in an alloy it also counts how the atoms share the space.", "Our own script averages the atoms' charges, and gives any maximum of the density on a bond between two like atoms of a non-metal or metalloid to those atoms.", "Electrons between the atoms, as in an electride, count as an atom's unless the density has a maximum there.", "The remaining notes are on the crystal's structure and ground state.", "r²SCAN can give a metal moments that are too large, or that the real one lacks, and can choose the wrong order."], "caution": "The crystal's structure or ground state is in some doubt; see the notes after the results.", "values": {"mean_charges_e": {"Sc": 1.33, "Cu": -1.58, "In": -1.27}, "charges_of_unlike_sites_e": {"Sc1": 1.27, "Sc2": 1.26, "Sc3": 1.43}, "mean_basin_volumes_Å3": {"Sc": 13.3, "Cu": 22.7, "In": 30.9}}, "structure": {"cell": {"a": 3.255, "c": 20.084}, "sites": [["Sc", "1a", 0, 0, 0], ["Sc", "2g", 0, 0, 0.2126], ["Sc", "2g", 0, 0, 0.4218], ["Cu", "1d", 0.5, 0.5, 0.5], ["In", "2h", 0.5, 0.5, 0.1064], ["In", "2h", 0.5, 0.5, 0.3176]], "relaxed_in": "r²SCAN", "starting_structure": "a calculated one from the Alexandria database"}, "ground_state": {"method": "r²SCAN", "program": "our DFT code", "energy_above_hull_meV_per_atom": 17, "magnetic_order": "ferrimagnetic", "kind_of_order_is_decided_in_this_method": false}, "notes_on_the_results": {"notes": ["The remaining notes are on the crystal's structure and ground state.", "The magnetic order is undecided, since the lowest states are too close to rank with confidence."]}, "run_times": {"this_property": ["Our DFT code, r²SCAN single point with Bader charges (10 atoms, 484 k-points, spin-polarised): 25 s on 16 vCPUs (AMD EPYC)."]}}